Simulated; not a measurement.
{"formula": "La6Sb2As3Se", "space_group": "C2/m", "property": "electric field gradients and quadrupole couplings", "method": {"name": "r²SCAN+rVV10", "program": "dft", "known_error": "In our tests on 74 crystals, 83 quadrupole couplings of various elements lay typically 10% from the measured ones, and within 25% four times in five, though small ones can be far off."}, "notes": ["The gradients are for atoms at rest. Vzz is the tensor's principal value of largest size. A coupling is the size of eQVzz/h, for the isotope's tabulated quadrupole moment Q (Stone, IAEA, INDC(NDS)-0833, 2021). A site's number counts its element's sites in the structure's order.", "Spin–orbit coupling is left out, which can move the gradients at and beside Sb. In our tests it moved some heavy elements' by next to nothing, and Bi's in Bi₂Se₃ by over half."], "caution": "Some of these results are doubtful; see the notes after them.", "values": {"sites": {"La1": {"Vzz_1e21_V_per_m2": 0.3, "asymmetry": 0.1, "isotope": "139La", "quadrupole_coupling_size_MHz": 1.47, "highest_NQR_line_MHz": 0.315}, "La2": {"Vzz_1e21_V_per_m2": 5.86, "asymmetry": 0.11, "isotope": "139La", "quadrupole_coupling_size_MHz": 29.2, "highest_NQR_line_MHz": 6.25}, "La3": {"Vzz_1e21_V_per_m2": -6.36, "asymmetry": 0.06, "isotope": "139La", "quadrupole_coupling_size_MHz": 31.7, "highest_NQR_line_MHz": 6.78}, "Sb": {"Vzz_1e21_V_per_m2": 0.75, "asymmetry": 0.41, "isotope": "121Sb", "quadrupole_coupling_size_MHz": 9.91, "highest_NQR_line_MHz": 2.88}, "As1": {"Vzz_1e21_V_per_m2": 0.95, "asymmetry": 0.81, "Vzz_axis": "at 78° to its shortest bond (to La)", "isotope": "75As", "quadrupole_coupling_size_MHz": 7.15, "highest_NQR_line_MHz": 3.95}, "As2": {"Vzz_1e21_V_per_m2": -0.52, "asymmetry": 0.96, "Vzz_axis": "at 49° to its shortest bond (to La)", "isotope": "75As", "quadrupole_coupling_size_MHz": 3.93, "highest_NQR_line_MHz": 2.25}, "Se": {"Vzz_1e21_V_per_m2": -1.96, "asymmetry": 0.01}}}, "structure": {"cell": {"a": 19.376, "b": 4.435, "c": 8.897, "beta": 103.57}, "sites": [["La", "4i", 0.1634, 0, 0.0916], ["La", "4i", 0.168, 0, 0.5735], ["La", "4i", 0.4963, 0, 0.7544], ["Sb", "4i", 0.3346, 0, 0.169], ["As", "2a", 0, 0, 0], ["As", "4i", 0.3338, 0, 0.6651], ["Se", "2c", 0, 0, 0.5]], "relaxed_in": "r²SCAN+rVV10", "starting_structure": "a calculated one from the Alexandria database"}, "ground_state": {"method": "r²SCAN+rVV10", "program": "dft", "energy_above_hull_meV_per_atom": 18, "magnetic_order": "none"}, "notes_on_the_results": {"notes": ["At As2, a coarser mesh of k-points changes the gradient by 5%.", "By Löwdin's projections, As1's p orbital along the axis of Vzz holds 1.33 electrons, and the two across it 1.33 each on average; As2's p orbital along the axis of Vzz holds 1.33 electrons, and the two across it 1.33 each on average. These counts move charge from anions to cations, so they compare only between sites with like neighbours, and to about 0.03 electron. In our tests an imbalance of under 0.2 electron followed the gradient poorly.", "At La1, La2, La3, Sb and Se, a coarser mesh of k-points may change the gradient by up to a quarter, or by 0.04 × 10²¹ V/m² where it is small.", "Where the asymmetry is near 1, Vzz's sign and axis say little."]}, "run_times": {"this_property": ["r²SCAN+rVV10 single point with electric field gradients, 2 runs (12 atoms): 24 s (288 k-points) and 36 s (525 k-points) on 16 vCPUs (AMD EPYC).", "r²SCAN+rVV10 single point (12 atoms, 288 k-points): 36 s on 16 vCPUs (AMD EPYC).", "Together these used 26 vCPU-minutes."]}}